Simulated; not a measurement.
{"formula": "LaScAl6", "space_group": "P-6m2", "property": "orbital make-up of the electronic states", "method": {"name": "r²SCAN, with Löwdin's projections of the states", "program": "our DFT code", "known_error": "In our tests on 61 crystals, our DFT code and VASP agreed within 0.05 eV on a centre and 1 point on a share nine times in ten, but another choice of orbitals often changes a share by 10 to 60% of itself, and typically moves a centre by 0.1 eV, or by 0.3 for an early metal's d and 0.7 for a metal's p."}, "notes": ["Our DFT code projects the states on free atoms' orbitals, made orthogonal by Löwdin's method, and our own script averages over energy, so counts and shares are approximate.", "A shell's centre is the mean energy of the middle 80% of its filled states, over all its element's atoms, and its marks are the means around their 10% and 90% points. Its count includes its share of the bonds, so a formally empty shell has one too.", "Energies are from the Fermi level, and states are counted down to −12 eV, or −17 for La 5d, Sc 3d and Al 3p. A shell may have gaps between its marks, so its centre is a mean and needn't be a level. Weight in a distant band can pull a mark far out, and the centre too.", "Densities of states are of both spins, and are converged to about 5%, except beside narrow peaks and in dips. Those at the Fermi level are averaged over about 0.1 eV, so beside a steep edge they take in its tail.", "The rest of the states lies in shells that aren't named, such as most elements' outer s, or in no orbital, as between the atoms. Most metals' empty p shells aren't projected on, so their neighbours' counts and shares take in part of that weight.", "The d shells of La and Sc are wide enough to take in part of the neighbours' states, so their weight in the filled states and at the Fermi level can be too high.", "The f shell of La is empty in the free atom, so its count is mixed in from other states, and its weight in the filled states and at the Fermi level depends much on the projection."], "values": {"filled_shells": {"La 5d": {"electrons_per_atom": 2.8, "centre_eV": -2.2, "lower_mark_eV": -5.3, "upper_mark_eV": -0.5}, "La 4f": {"electrons_per_atom": 0.1, "centre_eV": -1.34, "lower_mark_eV": -3.9, "upper_mark_eV": -0.2}, "Sc 3d": {"electrons_per_atom": 1.9, "centre_eV": -1.59, "lower_mark_eV": -4.3, "upper_mark_eV": -0.3}, "Al 3p": {"electrons_per_atom": 2.1, "centre_eV": -3.18, "lower_mark_eV": -7.8, "upper_mark_eV": -0.7}}, "states_at_the_fermi_level_per_eV_per_atom": 0.38, "mean_states_per_eV_per_atom_in_ranges_from_the_fermi_level": {"−1.5 to 0 eV": 0.54, "−0.3 to 0 eV": 0.33, "0 to 0.3 eV": 0.34, "0 to 1.5 eV": 0.42}, "shares_at_the_fermi_level_percent": {"Al 3p": 46, "Sc 3d": 24, "La 5d": 16, "La 4f": 3, "the rest": 11}, "states_at_the_fermi_level_per_eV_per_atom_of_its_element": {"La 5d": 0.49, "La 4f": 0.097, "Sc 3d": 0.75, "Al 3p": 0.23}}, "structure": {"cell": {"a": 6.34, "c": 4.574}, "sites": [["La", "1a", 0, 0, 0], ["Sc", "1d", "1/3", "2/3", 0.5], ["Al", "3j", 0.5167, 0.4833, 0], ["Al", "3k", 0.8075, 0.1925, 0.5]], "relaxed_in": "r²SCAN", "starting_structure": "a calculated one from the Open Quantum Materials Database"}, "ground_state": {"method": "r²SCAN", "program": "our DFT code", "energy_above_hull_meV_per_atom": 99, "magnetic_order": "none"}, "notes_on_the_results": {"notes": ["Within 1.5 eV of the Fermi level the density of states, per eV and atom and averaged over about 0.1 eV, is highest (0.80) at the upper end of that range. Within 1.5 eV of the Fermi level it is lowest (0.15) at +0.45 eV."]}, "run_times": {"this_property": ["Our DFT code, r²SCAN single point with density of states (8 atoms, 392 k-points, 2,016-point k-mesh for the density of states): 35 s on 4 vCPUs (AMD EPYC)."]}}